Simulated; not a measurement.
{"formula": "CeRh6Ge4", "space_group": "P-6m2", "property": "electron–phonon coupling and superconductivity", "method": {"name": "An attempt at harmonic phonons and their coupling to the electrons by linear response in r²SCAN, without spin–orbit coupling, and then at the isotropic Eliashberg equations, with an assumed μ* of 0.13, the conventional value (arXiv:cond-mat/9604124), which we take at the phonons' root mean square energy", "program": "dft", "known_error": "In our tests on 39 superconductors it gave 0.3 to 5.5 times the measured transition temperature, and typically 1.3 times, on 20 its λ was typically 1.5 times the value inferred from experiment, and a few metals that hardly superconduct, or don't, got transitions of up to 12 K, but no crystal in those tests has f electrons among its bands."}, "notes": ["With an eighth of the points on the mesh for the Fermi surface, λ comes out within 1%. The full mesh's density of states is within 3% of the converged one. The phonons' own mesh wasn't refined. At q = (0, 0, 0.5) and q = (0.5, 0, 0.5) in the reciprocal axes of the cell that is given, where a distortion would double the primitive cell, the phonons are merely interpolated, so an instability there could be missed.", "r²SCAN treats the f electrons of Ce as ordinary band electrons, which is wrong where they are nearly localised. Their repulsion, which is left out, makes them heavier, and can break pairs or bind them without phonons, so the real heat capacity and transition may be quite different. Spin–orbit coupling is left out, which may matter with Ce.", "The remaining notes are on the crystal's structure and ground state.", "r²SCAN leaves the 4f electron of trivalent Ce at the Fermi level, which can make an insulator a metal. A partly filled 4f shell has several states in r²SCAN, and a calculation can end in one that is up to 0.1 eV per atom above the lowest.", "r²SCAN can give a metal moments that are too large, or that the real one lacks, and can choose the wrong order."], "caution": "Some of these results are doubtful; see the notes after them.", "values": {"electron_phonon_coupling_lambda": null, "superconducting_temperature_K": null}, "structure": {"cell": {"a": 7.161, "c": 3.859}, "sites": [["Ce", "1a", 0, 0, 0], ["Rh", "3j", 0.5329, 0.4671, 0], ["Rh", "3k", 0.1999, 0.8001, 0.5], ["Ge", "1c", "1/3", "2/3", 0], ["Ge", "3k", 0.801, 0.199, 0.5]], "relaxed_in": "r²SCAN", "starting_structure": "a calculated one from the Materials Project"}, "ground_state": {"method": "r²SCAN", "program": "dft", "energy_above_hull_meV_per_atom": 0, "magnetic_order": "antiferromagnetic"}, "notes_on_the_results": {"notes": ["No value is given. The ground state has moments, which a run in PBEsol didn't keep, and this calculation is of the crystal without them.", "The run's numbers follow all the same. They may be far off.", "The DFT code relaxed the crystal again in r²SCAN, where its volume is 0.5% smaller. Linear response gave its harmonic phonons and their coupling to the electrons, on a mesh that stands for a supercell 12 Å wide. The electrons' smearing of 0.4 eV, with which the phonons were calculated, can hide a weak charge-density wave. For the sums over the Fermi surface, the phonons and their coupling were interpolated onto a much denser mesh.", "Coupling: λ = 0.17, with 0.33 states per eV per atom at r²SCAN's Fermi level. The density of states is averaged over much less than 0.1 eV, and a mean over that range differs from it. The phonons that couple have a logarithmic mean of 16.7 meV and a root mean square of 19.0 meV, so λ⟨ω²⟩ = 63 meV². That product goes inversely as the mass of the atoms that move, so it weighs light atoms most, and compares the strength of scattering only between crystals of like masses. The highest phonon is 33.1 meV.", "Phonons under 17.4 meV give half of λ. By wavevector, the 43% of the zone that couples most strongly gives half. The three lowest of the 33 branches give 12%. By the atoms that move, Ce gives 0.02, Rh gives 0.11 and Ge gives 0.05.", "Transition: the isotropic Eliashberg equations give none down to 0.1 K with an assumed repulsion of μ* = 0.13, or even 0.10.", "The coupling makes the electrons 1 + λ = 1.17 times as heavy, and with that their heat capacity over the temperature is γ = 10.03 mJ/(mol K²) per formula unit. The bands alone give a plasma energy of E = 2.6 eV and a Fermi speed of v = 0.35 × 10⁶ m/s, in the mean over directions. With no isotropic transition, no gap, penetration depth or coherence length is given.", "The remaining notes are on the crystal's structure and ground state.", "In its magnetic order, a distortion shifts atoms by up to 0.01 Å, which is averaged out in the structure that is given."]}, "run_times": {"this_property": ["r²SCAN single point, 2 runs (11 atoms): 12 s (96 k-points) and 29 s (637 k-points) on 4 vCPUs (AMD EPYC).", "r²SCAN relaxation (11 atoms, 270 k-points, 5 steps): 12 s on 16 vCPUs (Intel Xeon).", "r²SCAN DFPT electron–phonon coupling with its ground state, Boltzmann resistivity and Eliashberg equations (11 atoms, 324 k-points, 12-point q-mesh, 6,144-point fine k- and q-mesh): 28 min on 60 vCPUs (Intel Xeon).", "Together these used 28 vCPU-hours."]}}